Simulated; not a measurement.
{"formula": "NaLi6SbO6", "space_group": "R-3m", "property": "refractive index and optical absorption", "method": {"name": "r²SCAN by independent particles, moved to HSE06's gap, without excitons, local fields, phonons or spin–orbit coupling", "program": "dft", "known_error": "In our tests on 54 crystals with direct gaps over 1.2 eV, it missed the refractive index measured below the gap by 3% on average, while Abbe numbers were about a quarter too high, and absorption near the edge was often only half the measured."}, "notes": ["If p, d or f levels of Sb form a band edge, spin–orbit coupling mixes them, which can brighten a weak or forbidden transition, though not one that parity forbids.", "The remaining notes are on the crystal's structure and ground state.", "The gap in r²SCAN is typically 20 to 30% too narrow, by our tests."], "structure": {"cell": {"a": 8.192, "c": 7.054}, "sites": [["Na", "3a", 0, 0, 0], ["Li", "18g", 0.3441, 0, 0.5], ["Sb", "3b", 0, 0, 0.5], ["O", "18h", 0.1179, 0.8821, 0.6574]], "relaxed_in": "r²SCAN", "starting_structure": "a calculated one, made by putting other elements into a structure from the Materials Project or the Crystallography Open Database and relaxing it with the learned potential PET-OMat"}, "values": {"refractive_index_at_long_wavelengths": 1.69, "electronic_permittivity": 2.87, "refractive_index_at_589_nm": 1.72, "refractive_index_at_589_nm_by_polarisation": {"across c": 1.72, "along c": 1.71}, "birefringence_at_long_wavelengths": 0.017, "birefringence_at_589_nm": 0.018, "abbe_number": 44, "onset_of_direct_absorption_at_1_per_μm_eV": 5.25, "onset_above_band_gap_eV": 0.57, "onset_of_direct_absorption_at_10_per_μm_eV": 5.78, "direct_absorption_at_589_nm_per_μm": 0, "efficiency_of_an_ideal_solar_cell_0.5_μm_thick_by_direct_absorption_percent": 0.0}, "ground_state": {"method": "r²SCAN", "program": "dft", "energy_above_hull_meV_per_atom": 0, "magnetic_order": "none"}, "notes_on_the_results": {"notes": ["Every transition is moved up by 1.00 eV, which makes the least direct gap 4.68 eV, as in HSE06. That is also its band gap.", "The transition across r²SCAN's least direct gap, at Γ, is forbidden or nearly so: its Kane energy 2|p|²/m is under 0.01 eV. The first transition at that point whose mean Kane energy is 1 eV or more lies 0.57 eV higher.", "Direct absorption that is under 1 per μm, but can still matter in a thick piece, begins at the least direct gap of 4.68 eV.", "The polarisations' onsets lie close together: their spread, from where one reaches 1 per μm to where all do, is 0.02 eV.", "Up to 12 eV, the mean ε₂, smoothed by 0.1 eV, has peaks of 1.8 at 7.7 eV, 1.6 at 8.5 eV and 4.0 at 10.2 eV.", "The onsets share the error of HSE06's gap. In our tests on crystals other than halides to which it gave 4 to 6 eV, HSE06 missed 14 measured band gaps by 0.4 eV on average, nearly always too narrow, and 28 edges of absorption by as much, either way."]}, "run_times": {"this_property": ["HSE06 single point with band energies (14 atoms, 54 k-points, bands at 2 k-points): 18 s on 16 vCPUs (Intel Xeon).", "r²SCAN single point with independent-particle optics (14 atoms, 144 k-points, 74 bands, k·p interpolation between the k-points): 36 s on 4 vCPUs (Intel Xeon).", "r²SCAN single point with independent-particle optics (14 atoms, 144 k-points, 1 k-point for the optics, 22 empty bands): 12 s on 4 vCPUs (Intel Xeon).", "Together these used 8.0 vCPU-minutes."]}}